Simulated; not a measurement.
{"material": "amorphous Ba₀.₇Si₀.₃O₁.₃ on 4H-SiC", "family": "amorphous insulators on GaN and silicon carbide", "design": {"channel": "4H-SiC", "host": "Ba", "guest": "Si", "share": 0.3, "nitrogen": 0}, "what": "one periodic stack of amorphous Ba₀.₇Si₀.₃O₁.₃ and 4H-SiC(0001), with two interfaces", "formula": "Ba28C120H24O64Si132", "method": "Quenched from the melt with the learned potential PET-MAD, and partly relaxed in r²SCAN with the channel's inner planes held. The barriers use this stack's line-up, HSE06 edges for the channel, and dielectric-dependent PBE0 edges for the vibrating glass. The channel is two mirrored halves, whose backs are capped with hydrogen and face each other across a gap.", "check_against_measurements": {"summary": "Barriers for holes were compared with 18 photoemission values from three groups, mostly of simple oxides on GaN. A change of insulator within one group's values was 0.63 eV off, against 1.03 eV for predicting no change, but among the metal oxides alone it was hardly better than predicting no change. Barriers for electrons failed the same check (1.6 eV off, no better than no change), and oxynitrides, the interface's own dipole and the other properties are unchecked.", "properties": {"barrier for holes": {"bar": "missed, with an error in a change of 0.63 eV, where 0.5 was allowed and predicting no change gives 1.03", "least_change_taken_as_resolved": "0.65 eV"}}, "failed": {"barrier for electrons": "an error in a change of 1.63 eV, against a bar of 0.50 and 1.60 for predicting no change"}}, "known_limit": "Against 12 measured cases on GaN and SiC, ten of this method's conduction edges were within about 0.8 eV, as often high as low. MgO's was about 3 eV too low, and that of an oxide of Al and Ti 1.5 eV too high. So a change in the barrier for electrons between insulators was no better than predicting none.", "caveats": ["By our own rule, a cell is partly crystallised if its cations' strongest Bragg peak is over half a perfect crystal's. Glassy ones have 0.15 to 0.4 of it, and some lie between.", "The hybrid's gaps of these glasses can miss those of real films by about 2 eV either way. Silica's is 9.9 eV against a measured 8.9 (Afanas'ev and Stesmans, 2000), and MgO's barriers on GaN are 2.3 eV for holes and 0.1 for electrons, against a measured 1.2 and 2.8 (Supardan and colleagues, 2019)."], "quench_ps": 13.8, "partly_crystallised": false, "strongest_bragg_peak_of_the_cations": 0.192, "barriers_ev": {"electrons": 1.19, "holes": 1.153}, "r2scan_gap_at_one_k_point_ev": 1.842, "largest_force_left_ev_angstrom": 0.21, "structure_from_learned_potential": {"lattice_angstrom": [[9.228, 5.328, 0.0], [-9.228, 5.328, 0.0], [0.0, 0.0, 50.357]], "sites_fractional": [["Si", 0.9995, 0.5, 0.5427], ["Si", 0.166, 0.8367, 0.5431], ["Si", 0.9993, 0.0022, 0.5419], ["Si", 0.1661, 0.3357, 0.5431], ["Si", 0.3317, 0.6695, 0.5464], ["Si", 0.3311, 0.1669, 0.5429], ["Si", 0.5018, 0.5038, 0.5437], ["Si", 0.6711, 0.8376, 0.5458], ["Si", 0.5005, 0.0026, 0.5477], ["Si", 0.6673, 0.3379, 0.5448], ["Si", 0.8313, 0.6671, 0.5437], ["Si", 0.8368, 0.1704, 0.5437], ["C", 0.1657, 0.6693, 0.5322], ["C", 0.3354, 0.0014, 0.532], ["C", 0.1668, 0.1696, 0.5308], ["C", 0.3342, 0.5029, 0.5326], ["C", 0.501, 0.8366, 0.5338], ["C", 0.4992, 0.3342, 0.532], ["C", 0.6671, 0.6694, 0.5315], ["C", 0.834, 0.0036, 0.5315], ["C", 0.6668, 0.169, 0.5338], ["C", 0.8333, 0.5015, 0.5315], ["C", 0.9979, 0.8334, 0.5313], ["C", 0.0009, 0.3355, 0.5303], ["Si", 0.1668, 0.6674, 0.4943], ["Si", 0.3344, 1.0, 0.4943], ["Si", 0.1667, 0.1675, 0.4935], ["Si", 0.3338, 0.501, 0.4945], ["Si", 0.5001, 0.8342, 0.4954], ["Si", 0.4999, 0.3334, 0.4942], ["Si", 0.6665, 0.6674, 0.4941], ["Si", 0.833, 0.0005, 0.494], ["Si", 0.6661, 0.1666, 0.4949], ["Si", 0.8331, 0.5, 0.494], ["Si", 0.9992, 0.8327, 0.4937], ["Si", 0.0, 0.3334, 0.4935], ["C", 0.1667, 0.5, 0.4818], ["C", 0.3333, 0.8333, 0.4818], ["C", 0.1667, 1.0, 0.4818], ["C", 0.3333, 0.3333, 0.4818], ["C", 0.5, 0.6667, 0.4818], ["C", 0.5, 0.1667, 0.4818], ["C", 0.6667, 0.5, 0.4818], ["C", 0.8333, 0.8333, 0.4818], ["C", 0.6667, 1.0, 0.4818], ["C", 0.8333, 0.3333, 0.4818], ["C", 0.0, 0.6667, 0.4818], ["C", 0.0, 0.1667, 0.4818], ["Si", 0.1667, 0.5, 0.4442], ["Si", 0.3333, 0.8333, 0.4442], ["Si", 0.1667, 1.0, 0.4442], ["Si", 0.3333, 0.3333, 0.4442], ["Si", 0.5, 0.6667, 0.4442], ["Si", 0.5, 0.1667, 0.4442], ["Si", 0.6667, 0.5, 0.4442], ["Si", 0.8333, 0.8333, 0.4442], ["Si", 0.6667, 1.0, 0.4442], ["Si", 0.8333, 0.3333, 0.4442], ["Si", 0.0, 0.6667, 0.4442], ["Si", 0.0, 0.1667, 0.4442], ["C", 0.1667, 0.6667, 0.4317], ["C", 0.3333, 0.0, 0.4317], ["C", 0.1667, 0.1667, 0.4317], ["C", 0.3333, 0.5, 0.4317], ["C", 0.5, 0.8333, 0.4317], ["C", 0.5, 0.3333, 0.4317], ["C", 0.6667, 0.6667, 0.4317], ["C", 0.8333, 0.0, 0.4317], ["C", 0.6667, 0.1667, 0.4317], ["C", 0.8333, 0.5, 0.4317], ["C", 0.0, 0.8333, 0.4317], ["C", 0.0, 0.3333, 0.4317], ["Si", 0.1667, 0.6667, 0.3942], ["Si", 0.3333, 0.0, 0.3942], ["Si", 0.1667, 0.1667, 0.3942], ["Si", 0.3333, 0.5, 0.3942], ["Si", 0.5, 0.8333, 0.3942], ["Si", 0.5, 0.3333, 0.3942], ["Si", 0.6667, 0.6667, 0.3942], ["Si", 0.8333, 0.0, 0.3942], ["Si", 0.6667, 0.1667, 0.3942], ["Si", 0.8333, 0.5, 0.3942], ["Si", 0.0, 0.8333, 0.3942], ["Si", 0.0, 0.3333, 0.3942], ["C", 1.0, 0.5, 0.3818], ["C", 0.1667, 0.8333, 0.3818], ["C", 0.0, 0.0, 0.3818], ["C", 0.1667, 0.3333, 0.3818], ["C", 0.3333, 0.6667, 0.3818], ["C", 0.3333, 0.1667, 0.3818], ["C", 0.5, 0.5, 0.3818], ["C", 0.6667, 0.8333, 0.3818], ["C", 0.5, 1.0, 0.3818], ["C", 0.6667, 0.3333, 0.3818], ["C", 0.8333, 0.6667, 0.3818], ["C", 0.8333, 0.1667, 0.3818], ["Si", 1.0, 0.5, 0.3442], ["Si", 0.1667, 0.8333, 0.3442], ["Si", 0.0, 0.0, 0.3442], ["Si", 0.1667, 0.3333, 0.3442], ["Si", 0.3333, 0.6667, 0.3442], ["Si", 0.3333, 0.1667, 0.3442], ["Si", 0.5, 0.5, 0.3442], ["Si", 0.6667, 0.8333, 0.3442], ["Si", 0.5, 1.0, 0.3442], ["Si", 0.6667, 0.3333, 0.3442], ["Si", 0.8333, 0.6667, 0.3442], ["Si", 0.8333, 0.1667, 0.3442], ["C", 0.1667, 0.6667, 0.3317], ["C", 0.3333, 0.0, 0.3317], ["C", 0.1667, 0.1667, 0.3317], ["C", 0.3333, 0.5, 0.3317], ["C", 0.5, 0.8333, 0.3317], ["C", 0.5, 0.3333, 0.3317], ["C", 0.6667, 0.6667, 0.3317], ["C", 0.8333, 0.0, 0.3317], ["C", 0.6667, 0.1667, 0.3317], ["C", 0.8333, 0.5, 0.3317], ["C", 0.0, 0.8333, 0.3317], ["C", 0.0, 0.3333, 0.3317], ["H", 0.1667, 0.6667, 0.3104], ["H", 0.3333, 0.0, 0.3104], ["H", 0.1667, 0.1667, 0.3104], ["H", 0.3333, 0.5, 0.3104], ["H", 0.5, 0.8333, 0.3104], ["H", 0.5, 0.3333, 0.3104], ["H", 0.6667, 0.6667, 0.3104], ["H", 0.8333, 0.0, 0.3104], ["H", 0.6667, 0.1667, 0.3104], ["H", 0.8333, 0.5, 0.3104], ["H", 0.0, 0.8333, 0.3104], ["H", 0.0, 0.3333, 0.3104], ["Si", 0.0005, 0.5005, 0.9982], ["Si", 0.1659, 0.8345, 0.0022], ["Si", 0.0028, 0.0022, 0.9983], ["Si", 0.1747, 0.3326, 0.9978], ["Si", 0.3322, 0.6731, 0.9999], ["Si", 0.3363, 0.1668, 0.9988], ["Si", 0.5001, 0.5007, 0.0106], ["Si", 0.6602, 0.8285, 0.9996], ["Si", 0.4996, 0.0004, 0.0025], ["Si", 0.6695, 0.3406, 0.9972], ["Si", 0.8329, 0.667, 0.9983], ["Si", 0.8335, 0.1671, 0.9962], ["C", 0.1657, 0.6663, 0.0129], ["C", 0.3335, 0.0016, 0.0136], ["C", 0.17, 0.1674, 0.0119], ["C", 0.3334, 0.5052, 0.012], ["C", 0.4985, 0.8329, 0.0135], ["C", 0.5012, 0.3337, 0.0127], ["C", 0.6686, 0.6676, 0.0135], ["C", 0.8312, 0.9987, 0.0105], ["C", 0.6683, 0.1708, 0.0108], ["C", 0.8346, 0.5019, 0.0115], ["C", 0.9982, 0.8336, 0.0119], ["C", 0.0032, 0.3323, 0.0102], ["Si", 0.1662, 0.6664, 0.0501], ["Si", 0.3328, 0.0003, 0.0505], ["Si", 0.1664, 0.1662, 0.0494], ["Si", 0.3316, 0.501, 0.0507], ["Si", 0.4997, 0.8334, 0.0505], ["Si", 0.5005, 0.332, 0.0507], ["Si", 0.6687, 0.6681, 0.0511], ["Si", 0.8332, 0.0008, 0.0488], ["Si", 0.6683, 0.1683, 0.0492], ["Si", 0.834, 0.5002, 0.0492], ["Si", 0.9995, 0.8332, 0.0496], ["Si", 0.9998, 0.332, 0.0486], ["C", 0.1667, 0.5, 0.0624], ["C", 0.3333, 0.8333, 0.0624], ["C", 0.1667, 1.0, 0.0624], ["C", 0.3333, 0.3333, 0.0624], ["C", 0.5, 0.6667, 0.0624], ["C", 0.5, 0.1667, 0.0624], ["C", 0.6667, 0.5, 0.0624], ["C", 0.8333, 0.8333, 0.0624], ["C", 0.6667, 1.0, 0.0624], ["C", 0.8333, 0.3333, 0.0624], ["C", 0.0, 0.6667, 0.0624], ["C", 0.0, 0.1667, 0.0624], ["Si", 0.1667, 0.5, 0.1], ["Si", 0.3333, 0.8333, 0.1], ["Si", 0.1667, 1.0, 0.1], ["Si", 0.3333, 0.3333, 0.1], ["Si", 0.5, 0.6667, 0.1], ["Si", 0.5, 0.1667, 0.1], ["Si", 0.6667, 0.5, 0.1], ["Si", 0.8333, 0.8333, 0.1], ["Si", 0.6667, 1.0, 0.1], ["Si", 0.8333, 0.3333, 0.1], ["Si", 0.0, 0.6667, 0.1], ["Si", 0.0, 0.1667, 0.1], ["C", 0.1667, 0.6667, 0.1125], ["C", 0.3333, 0.0, 0.1125], ["C", 0.1667, 0.1667, 0.1125], ["C", 0.3333, 0.5, 0.1125], ["C", 0.5, 0.8333, 0.1125], ["C", 0.5, 0.3333, 0.1125], ["C", 0.6667, 0.6667, 0.1125], ["C", 0.8333, 0.0, 0.1125], ["C", 0.6667, 0.1667, 0.1125], ["C", 0.8333, 0.5, 0.1125], ["C", 0.0, 0.8333, 0.1125], ["C", 0.0, 0.3333, 0.1125], ["Si", 0.1667, 0.6667, 0.15], ["Si", 0.3333, 0.0, 0.15], ["Si", 0.1667, 0.1667, 0.15], ["Si", 0.3333, 0.5, 0.15], ["Si", 0.5, 0.8333, 0.15], ["Si", 0.5, 0.3333, 0.15], ["Si", 0.6667, 0.6667, 0.15], ["Si", 0.8333, 0.0, 0.15], ["Si", 0.6667, 0.1667, 0.15], ["Si", 0.8333, 0.5, 0.15], ["Si", 0.0, 0.8333, 0.15], ["Si", 0.0, 0.3333, 0.15], ["C", 1.0, 0.5, 0.1624], ["C", 0.1667, 0.8333, 0.1624], ["C", 0.0, 0.0, 0.1624], ["C", 0.1667, 0.3333, 0.1624], ["C", 0.3333, 0.6667, 0.1624], ["C", 0.3333, 0.1667, 0.1624], ["C", 0.5, 0.5, 0.1624], ["C", 0.6667, 0.8333, 0.1624], ["C", 0.5, 1.0, 0.1624], ["C", 0.6667, 0.3333, 0.1624], ["C", 0.8333, 0.6667, 0.1624], ["C", 0.8333, 0.1667, 0.1624], ["Si", 1.0, 0.5, 0.2], ["Si", 0.1667, 0.8333, 0.2], ["Si", 0.0, 0.0, 0.2], ["Si", 0.1667, 0.3333, 0.2], ["Si", 0.3333, 0.6667, 0.2], ["Si", 0.3333, 0.1667, 0.2], ["Si", 0.5, 0.5, 0.2], ["Si", 0.6667, 0.8333, 0.2], ["Si", 0.5, 1.0, 0.2], ["Si", 0.6667, 0.3333, 0.2], ["Si", 0.8333, 0.6667, 0.2], ["Si", 0.8333, 0.1667, 0.2], ["C", 0.1667, 0.6667, 0.2125], ["C", 0.3333, 0.0, 0.2125], ["C", 0.1667, 0.1667, 0.2125], ["C", 0.3333, 0.5, 0.2125], ["C", 0.5, 0.8333, 0.2125], ["C", 0.5, 0.3333, 0.2125], ["C", 0.6667, 0.6667, 0.2125], ["C", 0.8333, 0.0, 0.2125], ["C", 0.6667, 0.1667, 0.2125], ["C", 0.8333, 0.5, 0.2125], ["C", 0.0, 0.8333, 0.2125], ["C", 0.0, 0.3333, 0.2125], ["H", 0.1667, 0.6667, 0.2338], ["H", 0.3333, 0.0, 0.2338], ["H", 0.1667, 0.1667, 0.2338], ["H", 0.3333, 0.5, 0.2338], ["H", 0.5, 0.8333, 0.2338], ["H", 0.5, 0.3333, 0.2338], ["H", 0.6667, 0.6667, 0.2338], ["H", 0.8333, 0.0, 0.2338], ["H", 0.6667, 0.1667, 0.2338], ["H", 0.8333, 0.5, 0.2338], ["H", 0.0, 0.8333, 0.2338], ["H", 0.0, 0.3333, 0.2338], ["Si", 0.668, 0.5091, 0.59], ["O", 0.1465, 0.3333, 0.5761], ["Ba", 0.5849, 0.008, 0.6892], ["O", 0.3784, 0.7641, 0.8058], ["O", 0.0303, 0.1684, 0.7463], ["Ba", 0.3751, 0.2377, 0.725], ["Ba", 0.141, 0.454, 0.7571], ["O", 0.3253, 0.6941, 0.9663], ["O", 0.6684, 0.3649, 0.5773], ["O", 0.4005, 0.0101, 0.7177], ["Ba", 0.5022, 0.7383, 0.6131], ["Ba", 0.8108, 0.7483, 0.8662], ["O", 0.5349, 0.7437, 0.7007], ["O", 0.8249, 0.1647, 0.9637], ["Ba", 0.8051, 0.9383, 0.9338], ["Ba", 0.2754, 0.0292, 0.6646], ["O", 0.1604, 0.8589, 0.5761], ["O", 0.6848, 0.5889, 0.8273], ["O", 0.0359, 0.8935, 0.7011], ["O", 0.1408, 0.0124, 0.6185], ["O", 0.6023, 0.8081, 0.8549], ["Ba", 0.6158, 0.7482, 0.8007], ["Ba", 0.1964, 0.0657, 0.9302], ["Ba", 0.5567, 0.5359, 0.6722], ["O", 0.3679, 0.8855, 0.6266], ["O", 0.4824, 0.1685, 0.6242], ["Ba", 0.7757, 0.7775, 0.7328], ["O", 0.0897, 0.5819, 0.894], ["Si", 0.9363, 0.7779, 0.6769], ["O", 0.0956, 0.5914, 0.7952], ["Si", 0.2303, 0.6108, 0.8128], ["O", 0.6545, 0.5124, 0.621], ["Ba", 0.0973, 0.4077, 0.9321], ["Ba", 0.9895, 0.679, 0.9299], ["O", 0.515, 0.7008, 0.7528], ["O", 0.4999, 0.0142, 0.5803], ["O", 0.6606, 0.3529, 0.9655], ["O", 0.043, 0.7451, 0.6588], ["O", 0.6955, 0.8483, 0.5771], ["Si", 0.0046, 0.339, 0.5887], ["Si", 0.3295, 0.8449, 0.9559], ["O", 0.0078, 0.5108, 0.9663], ["O", 0.3583, 0.2298, 0.8161], ["Ba", 0.7824, 0.3992, 0.7179], ["O", 0.3037, 0.1472, 0.5755], ["O", 0.3754, 0.7342, 0.8852], ["Si", 0.5525, 0.8008, 0.8863], ["Si", 0.1599, 0.0037, 0.5879], ["O", 0.5689, 0.305, 0.687], ["Ba", 0.1248, 0.6798, 0.6163], ["O", 0.649, 0.0481, 0.6264], ["O", 0.0175, 0.0027, 0.5745], ["O", 0.8724, 0.6322, 0.7536], ["Si", 0.8609, 0.1213, 0.755], ["Si", 0.2194, 0.5885, 0.8766], ["Si", 0.424, 0.6541, 0.7248], ["Ba", 0.1757, 0.4691, 0.6763], ["O", 0.864, 0.1911, 0.5764], ["Ba", 0.3214, 0.3162, 0.6206], ["O", 0.6274, 0.7898, 0.9686], ["O", 0.5055, 0.0971, 0.8036], ["O", 0.5216, 0.5053, 0.5766], ["O", 0.5287, 0.3032, 0.7704], ["O", 0.6006, 0.6964, 0.9024], ["O", 0.2041, 0.6253, 0.8451], ["Ba", 0.5042, 0.9578, 0.7605], ["Si", 0.4999, 0.0352, 0.6141], ["O", 0.3258, 0.8947, 0.9265], ["O", 0.8119, 0.6313, 0.6916], ["O", 0.2179, 0.3512, 0.9666], ["O", 0.2152, 0.239, 0.6703], ["Ba", 0.143, 0.8174, 0.7413], ["O", 0.3151, 0.6639, 0.5779], ["O", 0.8579, 0.8586, 0.6616], ["O", 0.3524, 0.48, 0.7189], ["O", 0.813, 0.6689, 0.9666], ["O", 0.7494, 0.0382, 0.7304], ["O", 0.3599, 0.1709, 0.9674], ["O", 0.8854, 0.2953, 0.6838], ["Ba", 0.5497, 0.5445, 0.9475], ["O", 0.0055, 0.3448, 0.6199], ["O", 0.8151, 0.6472, 0.5766], ["O", 0.9695, 0.8759, 0.9066], ["Ba", 0.6104, 0.1491, 0.9335], ["O", 0.9968, 0.4778, 0.5756], ["Si", 0.4221, 0.1774, 0.7913], ["Ba", 0.4333, 0.9381, 0.8431], ["Ba", 0.972, 0.1062, 0.692], ["O", 0.8178, 0.0025, 0.7794], ["O", 0.6259, 0.9631, 0.8986], ["Ba", 0.7444, 0.3309, 0.6446], ["O", 0.3509, 0.5397, 0.6417], ["O", 0.1836, 0.8382, 0.9693], ["O", 0.0147, 0.007, 0.9664], ["O", 0.8608, 0.2698, 0.7628], ["O", 0.2745, 0.0619, 0.7739], ["O", 0.2367, 0.4483, 0.8814], ["O", 0.2857, 0.6824, 0.728], ["Ba", 0.1121, 0.1514, 0.7944], ["Ba", 0.8697, 0.0032, 0.6178], ["O", 0.2584, 0.4738, 0.8078], ["Ba", 0.42, 0.4452, 0.8445], ["Ba", 0.7966, 0.4705, 0.7928], ["O", 0.4788, 0.9737, 0.9699]]}, "structure_after_r2scan": {"lattice_angstrom": [[9.228, 5.328, 0.0], [-9.228, 5.328, 0.0], [0.0, 0.0, 50.357]], "sites_fractional": [["Si", 0.999, 0.4984, 0.5427], ["Si", 0.1656, 0.835, 0.5429], ["Si", 0.9988, 0.0006, 0.5423], ["Si", 0.1657, 0.3341, 0.5432], ["Si", 0.331, 0.6677, 0.5466], ["Si", 0.3306, 0.1649, 0.543], ["Si", 0.502, 0.5019, 0.5439], ["Si", 0.6706, 0.8359, 0.5462], ["Si", 0.5, 0.0008, 0.5476], ["Si", 0.667, 0.3358, 0.5446], ["Si", 0.8309, 0.6653, 0.5439], ["Si", 0.8362, 0.1687, 0.5439], ["C", 0.1653, 0.6677, 0.5322], ["C", 0.3353, 0.0002, 0.5319], ["C", 0.1663, 0.1683, 0.5309], ["C", 0.3342, 0.5012, 0.5328], ["C", 0.5006, 0.835, 0.5339], ["C", 0.4986, 0.3324, 0.5321], ["C", 0.6668, 0.668, 0.5316], ["C", 0.8337, 0.0022, 0.5317], ["C", 0.6665, 0.1674, 0.5337], ["C", 0.8333, 0.5, 0.5314], ["C", 0.9973, 0.832, 0.5313], ["C", 0.0005, 0.3339, 0.5304], ["Si", 0.1667, 0.6671, 0.4944], ["Si", 0.3345, 0.9997, 0.4944], ["Si", 0.1666, 0.1673, 0.4937], ["Si", 0.334, 0.5006, 0.4947], ["Si", 0.5, 0.8337, 0.4956], ["Si", 0.4996, 0.333, 0.4943], ["Si", 0.6665, 0.6672, 0.4944], ["Si", 0.833, 0.0002, 0.4942], ["Si", 0.6662, 0.1663, 0.495], ["Si", 0.8332, 0.4999, 0.4941], ["Si", 0.9988, 0.8323, 0.4939], ["Si", 1.0, 0.3331, 0.4936], ["C", 0.1667, 0.5, 0.4818], ["C", 0.3333, 0.8333, 0.4818], ["C", 0.1667, 1.0, 0.4818], ["C", 0.3333, 0.3333, 0.4818], ["C", 0.5, 0.6667, 0.4818], ["C", 0.5, 0.1667, 0.4818], ["C", 0.6667, 0.5, 0.4818], ["C", 0.8333, 0.8333, 0.4818], ["C", 0.6667, 1.0, 0.4818], ["C", 0.8333, 0.3333, 0.4818], ["C", 0.0, 0.6667, 0.4818], ["C", 0.0, 0.1667, 0.4818], ["Si", 0.1667, 0.5, 0.4442], ["Si", 0.3333, 0.8333, 0.4442], ["Si", 0.1667, 1.0, 0.4442], ["Si", 0.3333, 0.3333, 0.4442], ["Si", 0.5, 0.6667, 0.4442], ["Si", 0.5, 0.1667, 0.4442], ["Si", 0.6667, 0.5, 0.4442], ["Si", 0.8333, 0.8333, 0.4442], ["Si", 0.6667, 1.0, 0.4442], ["Si", 0.8333, 0.3333, 0.4442], ["Si", 0.0, 0.6667, 0.4442], ["Si", 0.0, 0.1667, 0.4442], ["C", 0.1667, 0.6667, 0.4317], ["C", 0.3333, 0.0, 0.4317], ["C", 0.1667, 0.1667, 0.4317], ["C", 0.3333, 0.5, 0.4317], ["C", 0.5, 0.8333, 0.4317], ["C", 0.5, 0.3333, 0.4317], ["C", 0.6667, 0.6667, 0.4317], ["C", 0.8333, 0.0, 0.4317], ["C", 0.6667, 0.1667, 0.4317], ["C", 0.8333, 0.5, 0.4317], ["C", 0.0, 0.8333, 0.4317], ["C", 0.0, 0.3333, 0.4317], ["Si", 0.1667, 0.6667, 0.3942], ["Si", 0.3333, 0.0, 0.3942], ["Si", 0.1667, 0.1667, 0.3942], ["Si", 0.3333, 0.5, 0.3942], ["Si", 0.5, 0.8333, 0.3942], ["Si", 0.5, 0.3333, 0.3942], ["Si", 0.6667, 0.6667, 0.3942], ["Si", 0.8333, 0.0, 0.3942], ["Si", 0.6667, 0.1667, 0.3942], ["Si", 0.8333, 0.5, 0.3942], ["Si", 0.0, 0.8333, 0.3942], ["Si", 0.0, 0.3333, 0.3942], ["C", 1.0, 0.5, 0.3818], ["C", 0.1667, 0.8333, 0.3818], ["C", 0.0, 0.0, 0.3818], ["C", 0.1667, 0.3333, 0.3818], ["C", 0.3333, 0.6667, 0.3818], ["C", 0.3333, 0.1667, 0.3818], ["C", 0.5, 0.5, 0.3818], ["C", 0.6667, 0.8333, 0.3818], ["C", 0.5, 1.0, 0.3818], ["C", 0.6667, 0.3333, 0.3818], ["C", 0.8333, 0.6667, 0.3818], ["C", 0.8333, 0.1667, 0.3818], ["Si", 1.0, 0.5, 0.3442], ["Si", 0.1667, 0.8333, 0.3442], ["Si", 0.0, 0.0, 0.3442], ["Si", 0.1667, 0.3333, 0.3442], ["Si", 0.3333, 0.6667, 0.3442], ["Si", 0.3333, 0.1667, 0.3442], ["Si", 0.5, 0.5, 0.3442], ["Si", 0.6667, 0.8333, 0.3442], ["Si", 0.5, 1.0, 0.3442], ["Si", 0.6667, 0.3333, 0.3442], ["Si", 0.8333, 0.6667, 0.3442], ["Si", 0.8333, 0.1667, 0.3442], ["C", 0.1667, 0.6667, 0.3317], ["C", 0.3333, 0.0, 0.3317], ["C", 0.1667, 0.1667, 0.3317], ["C", 0.3333, 0.5, 0.3317], ["C", 0.5, 0.8333, 0.3317], ["C", 0.5, 0.3333, 0.3317], ["C", 0.6667, 0.6667, 0.3317], ["C", 0.8333, 0.0, 0.3317], ["C", 0.6667, 0.1667, 0.3317], ["C", 0.8333, 0.5, 0.3317], ["C", 0.0, 0.8333, 0.3317], ["C", 0.0, 0.3333, 0.3317], ["H", 0.1667, 0.6667, 0.3104], ["H", 0.3333, 0.0, 0.3104], ["H", 0.1667, 0.1667, 0.3104], ["H", 0.3333, 0.5, 0.3104], ["H", 0.5, 0.8333, 0.3104], ["H", 0.5, 0.3333, 0.3104], ["H", 0.6667, 0.6667, 0.3104], ["H", 0.8333, 0.0, 0.3104], ["H", 0.6667, 0.1667, 0.3104], ["H", 0.8333, 0.5, 0.3104], ["H", 0.0, 0.8333, 0.3104], ["H", 0.0, 0.3333, 0.3104], ["Si", 0.9999, 0.4972, 0.9983], ["Si", 0.1653, 0.8326, 0.0017], ["Si", 0.0044, 0.0033, 0.9982], ["Si", 0.1746, 0.3339, 0.9986], ["Si", 0.3323, 0.6724, 0.0002], ["Si", 0.3353, 0.1666, 0.9985], ["Si", 0.5019, 0.4999, 0.0096], ["Si", 0.6573, 0.825, 0.9998], ["Si", 0.4978, 0.9984, 0.0024], ["Si", 0.6703, 0.3376, 0.997], ["Si", 0.8321, 0.6664, 0.998], ["Si", 0.8293, 0.1607, 0.9972], ["C", 0.1647, 0.6647, 0.0128], ["C", 0.3321, 0.0003, 0.0133], ["C", 0.1701, 0.168, 0.0121], ["C", 0.3352, 0.5053, 0.0124], ["C", 0.4981, 0.8328, 0.0137], ["C", 0.5017, 0.3325, 0.0124], ["C", 0.6688, 0.6665, 0.0136], ["C", 0.8307, 0.9953, 0.0107], ["C", 0.6666, 0.168, 0.0112], ["C", 0.8347, 0.5008, 0.0113], ["C", 0.9989, 0.8336, 0.0116], ["C", 0.0011, 0.3293, 0.0105], ["Si", 0.1659, 0.6662, 0.05], ["Si", 0.3323, 0.0001, 0.0502], ["Si", 0.1664, 0.1661, 0.0493], ["Si", 0.3324, 0.5012, 0.0508], ["Si", 0.4996, 0.8334, 0.0505], ["Si", 0.5006, 0.332, 0.0505], ["Si", 0.6685, 0.6675, 0.051], ["Si", 0.8329, 0.9996, 0.0488], ["Si", 0.6677, 0.1677, 0.0492], ["Si", 0.8339, 0.5, 0.0489], ["Si", 0.9996, 0.833, 0.0494], ["Si", 0.9994, 0.3313, 0.0487], ["C", 0.1667, 0.5, 0.0624], ["C", 0.3333, 0.8333, 0.0624], ["C", 0.1667, 1.0, 0.0624], ["C", 0.3333, 0.3333, 0.0624], ["C", 0.5, 0.6667, 0.0624], ["C", 0.5, 0.1667, 0.0624], ["C", 0.6667, 0.5, 0.0624], ["C", 0.8333, 0.8333, 0.0624], ["C", 0.6667, 1.0, 0.0624], ["C", 0.8333, 0.3333, 0.0624], ["C", 0.0, 0.6667, 0.0624], ["C", 0.0, 0.1667, 0.0624], ["Si", 0.1667, 0.5, 0.1], ["Si", 0.3333, 0.8333, 0.1], ["Si", 0.1667, 1.0, 0.1], ["Si", 0.3333, 0.3333, 0.1], ["Si", 0.5, 0.6667, 0.1], ["Si", 0.5, 0.1667, 0.1], ["Si", 0.6667, 0.5, 0.1], ["Si", 0.8333, 0.8333, 0.1], ["Si", 0.6667, 1.0, 0.1], ["Si", 0.8333, 0.3333, 0.1], ["Si", 0.0, 0.6667, 0.1], ["Si", 0.0, 0.1667, 0.1], ["C", 0.1667, 0.6667, 0.1125], ["C", 0.3333, 0.0, 0.1125], ["C", 0.1667, 0.1667, 0.1125], ["C", 0.3333, 0.5, 0.1125], ["C", 0.5, 0.8333, 0.1125], ["C", 0.5, 0.3333, 0.1125], ["C", 0.6667, 0.6667, 0.1125], ["C", 0.8333, 0.0, 0.1125], ["C", 0.6667, 0.1667, 0.1125], ["C", 0.8333, 0.5, 0.1125], ["C", 0.0, 0.8333, 0.1125], ["C", 0.0, 0.3333, 0.1125], ["Si", 0.1667, 0.6667, 0.15], ["Si", 0.3333, 0.0, 0.15], ["Si", 0.1667, 0.1667, 0.15], ["Si", 0.3333, 0.5, 0.15], ["Si", 0.5, 0.8333, 0.15], ["Si", 0.5, 0.3333, 0.15], ["Si", 0.6667, 0.6667, 0.15], ["Si", 0.8333, 0.0, 0.15], ["Si", 0.6667, 0.1667, 0.15], ["Si", 0.8333, 0.5, 0.15], ["Si", 0.0, 0.8333, 0.15], ["Si", 0.0, 0.3333, 0.15], ["C", 1.0, 0.5, 0.1624], ["C", 0.1667, 0.8333, 0.1624], ["C", 0.0, 0.0, 0.1624], ["C", 0.1667, 0.3333, 0.1624], ["C", 0.3333, 0.6667, 0.1624], ["C", 0.3333, 0.1667, 0.1624], ["C", 0.5, 0.5, 0.1624], ["C", 0.6667, 0.8333, 0.1624], ["C", 0.5, 1.0, 0.1624], ["C", 0.6667, 0.3333, 0.1624], ["C", 0.8333, 0.6667, 0.1624], ["C", 0.8333, 0.1667, 0.1624], ["Si", 1.0, 0.5, 0.2], ["Si", 0.1667, 0.8333, 0.2], ["Si", 0.0, 0.0, 0.2], ["Si", 0.1667, 0.3333, 0.2], ["Si", 0.3333, 0.6667, 0.2], ["Si", 0.3333, 0.1667, 0.2], ["Si", 0.5, 0.5, 0.2], ["Si", 0.6667, 0.8333, 0.2], ["Si", 0.5, 1.0, 0.2], ["Si", 0.6667, 0.3333, 0.2], ["Si", 0.8333, 0.6667, 0.2], ["Si", 0.8333, 0.1667, 0.2], ["C", 0.1667, 0.6667, 0.2125], ["C", 0.3333, 0.0, 0.2125], ["C", 0.1667, 0.1667, 0.2125], ["C", 0.3333, 0.5, 0.2125], ["C", 0.5, 0.8333, 0.2125], ["C", 0.5, 0.3333, 0.2125], ["C", 0.6667, 0.6667, 0.2125], ["C", 0.8333, 0.0, 0.2125], ["C", 0.6667, 0.1667, 0.2125], ["C", 0.8333, 0.5, 0.2125], ["C", 0.0, 0.8333, 0.2125], ["C", 0.0, 0.3333, 0.2125], ["H", 0.1667, 0.6667, 0.2338], ["H", 0.3333, 0.0, 0.2338], ["H", 0.1667, 0.1667, 0.2338], ["H", 0.3333, 0.5, 0.2338], ["H", 0.5, 0.8333, 0.2338], ["H", 0.5, 0.3333, 0.2338], ["H", 0.6667, 0.6667, 0.2338], ["H", 0.8333, 0.0, 0.2338], ["H", 0.6667, 0.1667, 0.2338], ["H", 0.8333, 0.5, 0.2338], ["H", 0.0, 0.8333, 0.2338], ["H", 0.0, 0.3333, 0.2338], ["Si", 0.6698, 0.5044, 0.5902], ["O", 0.1454, 0.331, 0.5763], ["Ba", 0.585, 0.9873, 0.6922], ["O", 0.3522, 0.6955, 0.8109], ["O", 0.0284, 0.1415, 0.7515], ["Ba", 0.3831, 0.208, 0.732], ["Ba", 0.1326, 0.4216, 0.7621], ["O", 0.3266, 0.6916, 0.9667], ["O", 0.6683, 0.3609, 0.5771], ["O", 0.4051, 0.9809, 0.7239], ["Ba", 0.499, 0.7291, 0.6131], ["Ba", 0.8172, 0.7443, 0.8654], ["O", 0.5205, 0.7107, 0.7032], ["O", 0.8146, 0.1478, 0.9647], ["Ba", 0.8066, 0.9032, 0.9357], ["Ba", 0.2777, 0.0194, 0.6643], ["O", 0.1594, 0.8556, 0.5758], ["O", 0.6755, 0.5551, 0.8306], ["O", 0.0309, 0.8703, 0.704], ["O", 0.1411, 0.0023, 0.6187], ["O", 0.59, 0.7833, 0.8567], ["Ba", 0.5992, 0.7088, 0.8036], ["Ba", 0.199, 0.0524, 0.9292], ["Ba", 0.5354, 0.4939, 0.6752], ["O", 0.3649, 0.8776, 0.626], ["O", 0.4821, 0.1613, 0.6246], ["Ba", 0.7629, 0.7458, 0.734], ["O", 0.0895, 0.5249, 0.901], ["Si", 0.9357, 0.764, 0.6783], ["O", 0.0671, 0.5226, 0.8049], ["Si", 0.2093, 0.5424, 0.8198], ["O", 0.6589, 0.5033, 0.6213], ["Ba", 0.0372, 0.3266, 0.9358], ["Ba", 0.9764, 0.6476, 0.931], ["O", 0.497, 0.6661, 0.7553], ["O", 0.4991, 0.0109, 0.5802], ["O", 0.6651, 0.3414, 0.9651], ["O", 0.0439, 0.7295, 0.6609], ["O", 0.6941, 0.8458, 0.5775], ["Si", 0.0037, 0.3372, 0.5887], ["Si", 0.3285, 0.8385, 0.9555], ["O", 0.0078, 0.4979, 0.9664], ["O", 0.3295, 0.1609, 0.8245], ["Ba", 0.7971, 0.3854, 0.7176], ["O", 0.3026, 0.1435, 0.5756], ["O", 0.376, 0.6883, 0.8918], ["Si", 0.5543, 0.7733, 0.8886], ["Si", 0.1596, 0.9995, 0.5879], ["O", 0.5682, 0.2685, 0.6913], ["Ba", 0.1158, 0.6782, 0.6157], ["O", 0.6467, 0.0392, 0.6264], ["O", 0.0178, 0.0009, 0.5749], ["O", 0.8655, 0.5969, 0.7553], ["Si", 0.8553, 0.0889, 0.7573], ["Si", 0.2242, 0.5344, 0.8849], ["Si", 0.4087, 0.616, 0.7269], ["Ba", 0.1755, 0.4593, 0.6762], ["O", 0.8633, 0.1891, 0.5767], ["Ba", 0.3229, 0.3112, 0.6195], ["O", 0.6176, 0.7817, 0.9691], ["O", 0.4801, 0.0369, 0.8085], ["O", 0.5232, 0.5022, 0.577], ["O", 0.5056, 0.2607, 0.7798], ["O", 0.6157, 0.6747, 0.9028], ["O", 0.2035, 0.557, 0.8527], ["Ba", 0.5059, 0.9265, 0.7645], ["Si", 0.4983, 0.0274, 0.6139], ["O", 0.3297, 0.8884, 0.9259], ["O", 0.8037, 0.6151, 0.6915], ["O", 0.2187, 0.3594, 0.9673], ["O", 0.2266, 0.2288, 0.6692], ["Ba", 0.1393, 0.7907, 0.7419], ["O", 0.313, 0.6602, 0.578], ["O", 0.8733, 0.859, 0.6631], ["O", 0.3477, 0.4435, 0.7211], ["O", 0.8151, 0.6725, 0.9663], ["O", 0.7552, 0.0055, 0.7314], ["O", 0.3563, 0.1739, 0.967], ["O", 0.8892, 0.2709, 0.6838], ["Ba", 0.4883, 0.5304, 0.9463], ["O", 0.0051, 0.3447, 0.62], ["O", 0.8155, 0.6441, 0.5768], ["O", 0.9794, 0.8562, 0.9049], ["Ba", 0.6127, 0.1384, 0.9338], ["O", 0.9957, 0.4756, 0.5756], ["Si", 0.3976, 0.1223, 0.7983], ["Ba", 0.3928, 0.8732, 0.8476], ["Ba", 0.9906, 0.0971, 0.695], ["O", 0.8025, 0.9678, 0.7817], ["O", 0.6261, 0.9341, 0.9014], ["Ba", 0.746, 0.3148, 0.6447], ["O", 0.3618, 0.5316, 0.6433], ["O", 0.182, 0.8333, 0.9684], ["O", 0.0209, 0.0158, 0.9663], ["O", 0.8451, 0.2336, 0.7639], ["O", 0.255, 0.017, 0.779], ["O", 0.2509, 0.4001, 0.8913], ["O", 0.2633, 0.6341, 0.7289], ["Ba", 0.0903, 0.1039, 0.8002], ["Ba", 0.8696, 0.997, 0.6185], ["O", 0.235, 0.4057, 0.8126], ["Ba", 0.4136, 0.3996, 0.848], ["Ba", 0.7843, 0.4329, 0.7956], ["O", 0.474, 0.9711, 0.9698]]}, "definitions": "The barrier for holes is the channel's valence edge less the insulator's, and that for electrons is the insulator's conduction edge less the channel's. By our own rule, the glass's valence edge passes over one filled level for every 20 anions, which in oxides usually puts it 0.2 to 0.7 eV under the highest, and with nitrogen can put it further. Its conduction edge passes over up to as many empty levels that are spread over fewer than ten atoms.", "run_times": ["r²SCAN and HSE06 on the channel's crystal (8 atoms): 8 s on 16 vCPUs (Intel Xeon).", "melt, quench and vibrations of the glass with PET-MAD, 6 runs (99 atoms): 3,023 to 3,166 s each on 4 vCPUs (AMD EPYC).", "r²SCAN relaxation of the glass in the DFT code, 6 runs (99 atoms): 298 to 809 s each on 16 vCPUs (AMD EPYC, Intel Xeon).", "levels of the glass in the DFT code, once with HSE06 and twice with dielectric-dependent PBE0, 6 runs (99 atoms): 233 to 550 s each on 16 vCPUs (AMD EPYC, Intel Xeon).", "melt and quench of the insulator on the channel with PET-MAD, 10 runs (272 atoms): 1,048 to 2,804 s each on 16 vCPUs (AMD EPYC, Intel Xeon).", "r²SCAN relaxation of the stack in the DFT code, 10 runs (368 atoms): 197 to 683 s each on 16 vCPUs (AMD EPYC, Intel Xeon)."]}